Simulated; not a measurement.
{"formula": "Ti2Te3", "space_group": "R-3c", "property": "orbital make-up of the electronic states", "method": {"name": "r²SCAN+rVV10, with Löwdin's projections of the states", "program": "our DFT code", "known_error": "In our tests on 61 crystals, our DFT code and VASP agreed within 0.05 eV on a centre and 1 point on a share nine times in ten, but another choice of orbitals often changes a share by 10 to 60% of itself, and typically moves a centre by 0.1 eV, or by 0.3 for an early metal's d and 0.7 for a metal's p."}, "notes": ["Our DFT code projects the states on free atoms' orbitals, made orthogonal by Löwdin's method, and our own script averages over energy, so counts and shares are approximate.", "A shell's centre is the mean energy of the middle 80% of its filled states, over all its element's atoms, and its marks are the means around their 10% and 90% points. Its count includes its share of the bonds, so a formally empty shell has one too.", "Energies are from the Fermi level, and states are counted down to −17 eV. A shell may have gaps between its marks, so its centre is a mean and needn't be a level. Weight in a distant band can pull a mark far out, and the centre too.", "Densities of states are of both spins, and are converged to about 5%, except beside narrow peaks and in dips. Those at the Fermi level are averaged over about 0.1 eV, so beside a steep edge they take in its tail.", "The rest of the states lies in shells that aren't named, such as most elements' outer s, or in no orbital, as between the atoms. Most metals' empty p shells aren't projected on, so their neighbours' counts and shares take in part of that weight.", "These states are calculated without spin–orbit coupling, which would split Te 5p.", "The remaining notes are on the crystal's structure and ground state.", "r²SCAN+rVV10 can give a metal moments that are too large, or that the real one lacks, and can choose the wrong order."], "caution": "The crystal's structure or ground state is in some doubt; see the notes after the results.", "structure": {"cell": {"a": 6.868, "c": 18.949}, "sites": [["Ti", "12c", 0, 0, 0.1687], ["Te", "18e", 0.3394, 0, 0.25]], "relaxed_in": "r²SCAN+rVV10", "starting_structure": "a calculated one from the Alexandria database"}, "values": {"filled_shells": {"Ti 3d": {"electrons_per_atom": 2.9, "centre_eV": -2.1, "lower_mark_eV": -5.5, "upper_mark_eV": -0.2}, "Te 5s": {"electrons_per_atom": 1.8, "centre_eV": -11.62, "lower_mark_eV": -12.4, "upper_mark_eV": -10.3}, "Te 5p": {"electrons_per_atom": 4.5, "centre_eV": -3.27, "lower_mark_eV": -5.1, "upper_mark_eV": -1.5}}, "states_at_the_fermi_level_per_eV_per_atom": 0.41, "mean_states_per_eV_per_atom_in_ranges_from_the_fermi_level": {"−1.5 to 0 eV": 0.51, "−0.3 to 0 eV": 0.57, "0 to 0.3 eV": 0.61, "0 to 1.5 eV": 1.0}, "shares_at_the_fermi_level_percent": {"Ti 3d": 90, "Te 5p": 6, "the rest": 3}, "states_at_the_fermi_level_per_eV_per_atom_of_its_element": {"Ti 3d": 0.94, "Te 5s": 0.002, "Te 5p": 0.042}}, "ground_state": {"method": "r²SCAN+rVV10", "program": "our DFT code", "energy_above_hull_meV_per_atom": 32, "magnetic_order": "ferromagnetic"}, "notes_on_the_results": {"notes": ["Within 1.5 eV of the Fermi level the density of states, per eV and atom and averaged over about 0.1 eV, is highest (1.53) at +1.35 eV. Within 1.5 eV of the Fermi level it is lowest (0.36) at −0.50 eV.", "The remaining notes are on the crystal's structure and ground state.", "Another structure of this formula, one built by analogy with a form of Ti₂Se₃, in space group P-31c, lies 29 meV per atom below the crystal.", "The Ti ions lie on a symmetry axis and, by a rough count from the net moment, may have their d level partly filled, and no run started from a Jahn–Teller distortion that alternates from ion to ion. So r²SCAN+rVV10 could have missed a gap that needs such a distortion, or an order of the orbitals or charges."]}, "run_times": {"this_property": ["Our DFT code, r²SCAN+rVV10 single point with density of states (10 atoms, 6×6×6 k-mesh, 12×12×12 k-mesh for the density of states, spin-polarised): 47 s on 16 vCPUs (AMD EPYC)."]}}